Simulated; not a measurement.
{"formula": "LaTh3As4", "space_group": "Cmmm", "property": "plasma frequency and Fermi velocity", "method": {"name": "r²SCAN+rVV10", "program": "The DFT code and BoltzTraP2 26.3.1", "known_error": "In our tests on 28 metals, its plasma frequencies missed the measured ones by 13% in the median and were mostly too high, most of all in the magnets Fe and FeSn, at 1.7 and 2.6 times the measured."}, "notes": ["BoltzTraP2 interpolated the bands from 8192 irreducible k-points. The sums over the Fermi surface are at 300 K, without spin–orbit coupling. The plasma frequency is Drude's, unscreened. All electrons are taken to have one mean free path λ, which isn't calculated. Correlations that make electrons heavier are left out."], "values": {"plasma_frequency_eV": 4.54, "rms_fermi_velocity_1e5_m_per_s": 6.56, "resistivity_times_mean_free_path_1e-16_ohm_m2": 16.2, "lowest_plasma_frequency_eV": 4.49, "highest_plasma_frequency_eV": 4.62, "resistivity_times_mean_free_path_along_best_axis_1e-16_ohm_m2": 15.7, "resistivity_times_mean_free_path_along_worst_axis_1e-16_ohm_m2": 16.5}, "structure": {"cell": {"a": 8.529, "b": 12.067, "c": 4.263}, "sites": [["La", "2a", 0, 0, 0], ["Th", "2b", 0.5, 0, 0], ["Th", "4f", 0.25, 0.25, 0.5], ["As", "4h", 0.2552, 0, 0.5], ["As", "4i", 0, 0.2523, 0]], "relaxed_in": "r²SCAN+rVV10", "starting_structure": "a calculated one from the Alexandria database"}, "ground_state": {"method": "r²SCAN+rVV10", "program": "dft", "energy_above_hull_meV_per_atom": 3, "magnetic_order": "none"}, "notes_on_the_results": {"notes": ["The plasma frequency is 4.62 eV along a, 4.52 along b and 4.49 along c, with a root mean square of 4.54. On their own k-mesh, these sums have 0.50 states per eV and atom at the Fermi level.", "The resistivity times λ is 15.7 × 10⁻¹⁶ Ω m² along a, 16.4 along c and 16.5 along b, with a harmonic mean of 16.2."]}, "run_times": {"this_property": ["r²SCAN+rVV10 single point with band energies, 15 runs (8 atoms, 224 k-points): from 9 s (bands at 168 k-points) to 89 s (bands at 2,048 k-points) on 16 vCPUs (Intel Xeon), summing to 9.3 min.", "BoltzTraP2, band interpolation and Boltzmann transport, 5 runs (8 atoms, 4 bands): from 3 s (64 irreducible k-points) to 60 s (2,912 irreducible k-points) on 4 vCPUs (AMD EPYC), summing to 81 s.", "BoltzTraP2, band interpolation and Boltzmann transport (8 atoms, 4 bands, 8,192 irreducible k-points): 3.8 min on 32 vCPUs (AMD EPYC).", "Together these used 4.6 vCPU-hours."]}}